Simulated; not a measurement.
{"formula": "Ba4Cu3TiO9", "space_group": "Pm-3n", "property": "magnetic ordering temperature, exchange couplings and magnons", "method": {"name": "r²SCAN linear response, with a classical Monte Carlo", "program": "The DFT code and UppASD 6.0.2", "known_error": "On insulators it came within a fifth of the measured ordering temperature for 10 of 16 in our first test, but within a quarter for only 3 of 11 in a second, where it gave 0.5 to 5 times the measured one."}, "notes": ["These values belong to the calculated collinear order, which may well not be the real one, and another order would have others.", "The spins are turned slightly, with all the electrons free to relax, and the energy is mapped on E = −Σ J e·e over pairs of unit vectors, so a positive J favours parallel spins.", "The response is on a k-mesh of 54 points, with 352 empty bands and a smearing of 0.05 eV.", "The response leaves out the U with which the crystal was relaxed.", "The model leaves out anisotropy, which can hold a collinear order against a small gain.", "The Curie–Weiss temperature is much rougher than an ordering temperature, and can have the wrong sign where couplings compete.", "A coupling's neighbours are the number of such pairs that an atom of its first site has, on average.", "With the same couplings, quantum spins S would have mean-field and Curie–Weiss temperatures (S + 1)/S times as large as these classical ones.", "On Cu, r²SCAN's magnons are probably too high, as Sr₂CuO₂Cl₂'s are by over half.", "The remaining notes are on the crystal's structure and ground state.", "In our tests on ten oxides and oxychlorides of divalent Cu, the gap in r²SCAN with a U missed measured ones by 0.4 eV on average, and was from 1.0 too narrow to 0.4 too wide.", "r²SCAN+U can choose the wrong magnetic order, or give one to a crystal that really has none."], "caution": "Some of these results are doubtful; see the notes after them.", "structure": {"cell": {"a": 7.892}, "sites": [["Ba", "8e", 0.25, 0.25, 0.25], ["Cu", "6b", 0, 0.5, 0.5], ["Ti", "2a", 0, 0, 0], ["O", "6c", 0.25, 0, 0.5], ["O", "12f", 0.2528, 0, 0]], "relaxed_in": "r²SCAN+U (U = 3 eV on Cu and 1.4 eV on Ti)", "starting_structure": "a calculated one from the Materials Project"}, "values": {"neel_temperature_K": null, "mean_field_temperature_K": null, "curie_weiss_temperature_K": -376, "model_keeps_the_order": false, "magnon_bandwidth_meV": null, "mean_spins_with_what_they_induce_μB": {"Cu": 0.61}, "chief_couplings": [{"pair": "Cu–Cu", "distance_Å": 3.95, "neighbours": 2, "spins": "opposed", "J_meV": -50.3}, {"pair": "Cu–Cu", "distance_Å": 3.95, "neighbours": 2, "spins": "opposed", "J_meV": 0.1}, {"pair": "Cu–Cu", "distance_Å": 5.58, "neighbours": 8, "spins": "parallel", "J_meV": 0.09}, {"pair": "Cu–Cu", "distance_Å": 7.89, "neighbours": 2, "spins": "parallel", "J_meV": 6.2}, {"pair": "Cu–Cu", "distance_Å": 7.89, "neighbours": 2, "spins": "parallel", "J_meV": -3.8}, {"pair": "Cu–Cu", "distance_Å": 7.89, "neighbours": 2, "spins": "parallel", "J_meV": -0.4}]}, "ground_state": {"method": "r²SCAN+U", "program": "dft", "energy_above_hull_meV_per_atom": 20, "magnetic_order": "antiferromagnetic"}, "notes_on_the_results": {"notes": ["In this calculation it is an insulator.", "All of one atom's couplings add up to: Cu +105 meV. In such a sum each counts as positive where it favours this order. The model fades them out between 7 and 14 Å, and each sum is of the faded ones, though the chief couplings are given whole. In the model, parallel spins lie 101 meV per spin above this order, with the structure held.", "Cooled in UppASD, the model ends in a spiral or canted state, 8.2 meV per spin below this order. That gain is 13.4% of the cooled state's energy. In that state the Cu–Cu pairs at 3.95 Å that are opposed in this order have a mean cosine of −0.50, and the Cu–Cu pairs at 7.89 Å that are parallel in this order have a mean cosine of −0.33.", "In a classical Monte Carlo (UppASD) the cooled state orders at 168 K, against 470 K in mean field. Since that state isn't the collinear order that was calculated, neither of its temperatures is given as a value."]}, "run_times": {"this_property": ["r²SCAN single point (34 atoms, 32 k-points, spin-polarised, light settings): 51 s on 4 vCPUs (AMD EPYC).", "r²SCAN single point with exchange couplings (34 atoms, 54 k-points, spin-polarised): 5.5 min on 16 vCPUs (AMD EPYC).", "UppASD, classical Heisenberg Monte Carlo temperature scan with the model's ground state (6 spins and 414 couplings per cell, supercells of some thousands of spins): 38 s on 16 vCPUs (AMD EPYC).", "Together these used 1.7 vCPU-hours."]}}